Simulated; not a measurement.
{"formula": "Ba3Sn2S7", "space_group": "P2_1/c", "property": "refractive index and optical absorption", "method": {"name": "r²SCAN+rVV10 by independent particles, moved to HSE06's gap, without excitons, local fields, phonons or spin–orbit coupling", "program": "dft", "known_error": "In our tests on 54 crystals with direct gaps over 1.2 eV, it missed the refractive index measured below the gap by 3% on average, while Abbe numbers were about a quarter too high, and absorption near the edge was often only half the measured."}, "notes": ["The onsets share the error of HSE06's gap. In our tests on 150 semiconductors to which it gave 1 to 4 eV, HSE06 missed the measured gap by 0.3 eV on average, and was up to about 1 eV too narrow in ionic ones.", "The remaining notes are on the crystal's structure and ground state.", "The gap in r²SCAN+rVV10 is typically 20 to 30% too narrow, by our tests."], "values": {"refractive_index_at_long_wavelengths": 2.24, "electronic_permittivity": 5.03, "refractive_index_at_589_nm": 2.35, "refractive_index_at_589_nm_by_polarisation": {"at 7° from c": 2.33, "along b": 2.34, "nearly perpendicular to the bc plane": 2.38}, "birefringence_at_long_wavelengths": 0.043, "birefringence_at_589_nm": 0.048, "abbe_number": 15, "onset_of_direct_absorption_at_1_per_μm_eV": 3.38, "onset_above_band_gap_eV": 0.05, "onset_of_direct_absorption_at_10_per_μm_eV": 3.78, "direct_absorption_at_589_nm_per_μm": 0, "efficiency_of_an_ideal_solar_cell_0.5_μm_thick_by_direct_absorption_percent": 1.8}, "structure": {"cell": {"a": 11.081, "b": 6.77, "c": 18.745, "beta": 100.89}, "sites": [["Ba", "4e", 0.0115, 0.2204, 0.1079], ["Ba", "4e", 0.2416, 0.2227, 0.8342], ["Ba", "4e", 0.4411, 0.2289, 0.6103], ["Sn", "4e", 0.2247, 0.7018, 0.1957], ["Sn", "4e", 0.2945, 0.7021, 0.5032], ["S", "4e", 0.0453, 0.5623, 0.23], ["S", "4e", 0.1733, 0.5802, 0.0667], ["S", "4e", 0.1813, 0.1003, 0.989], ["S", "4e", 0.2524, 0.047, 0.1924], ["S", "4e", 0.2674, 0.6805, 0.8816], ["S", "4e", 0.4059, 0.5297, 0.2467], ["S", "4e", 0.5, 0.7256, 0.5614]], "relaxed_in": "r²SCAN+rVV10", "starting_structure": "a measured one from the Crystallography Open Database"}, "ground_state": {"method": "r²SCAN+rVV10", "program": "dft", "energy_above_hull_meV_per_atom": 9, "magnetic_order": "none"}, "notes_on_the_results": {"notes": ["Every transition is moved up by 0.63 eV, which makes the least direct gap 3.33 eV, as in HSE06. That is also its band gap.", "The transition across r²SCAN+rVV10's least direct gap, at Γ, is allowed: its Kane energy 2|p|²/m is 1.40 eV, as a mean over polarisations. That is summed over the 2 transitions within about 0.03 eV of the lowest. Another strong transition lies only 0.04 eV higher, and isn't counted.", "Some polarisation reaches 1 per μm at 3.35 eV, and at 3.52 eV all of them do, a spread of 0.17 eV. The first polarisation lies at 31° from c and the last at 44° from a, 87° apart.", "Up to 10 eV, the mean ε₂, smoothed, has a peak of 9.2 at 6.8 eV."]}, "run_times": {"this_property": ["HSE06 single point with band energies (48 atoms, 4 k-points, bands at 8 k-points): 2.0 min on 32 vCPUs (AMD EPYC).", "r²SCAN+rVV10 single point with independent-particle optics, 2 runs (48 atoms, 12 k-points): 1.9 min (1 k-point for the optics, 162 empty bands) and 30 min (302 empty bands) on 16 vCPUs.", "Together these used 9.7 vCPU-hours."]}}